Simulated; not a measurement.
{"formula": "Fe3Ni12Ge", "space_group": "P4/mmm", "property": "electric field gradients and quadrupole couplings", "method": {"name": "r²SCAN", "program": "our DFT code", "known_error": "In our tests on 74 crystals, none a known magnet or with a U, 83 quadrupole couplings lay typically 10% from the measured ones, but small ones can be far off, and in four salts with nearly degenerate d orbitals Fe's Mössbauer splittings were mostly 1.6 to 3 times too large."}, "notes": ["The gradients are for atoms at rest. Vzz is the tensor's principal value of largest size. A coupling is the size of eQVzz/h, for the isotope's tabulated quadrupole moment Q (Stone, IAEA, INDC(NDS)-0833, 2021). A site's number counts its element's sites in the structure's order.", "The gradients are those of the magnetic state, whose order, uneven filling of the orbitals or slight distortion can give a site a gradient or an asymmetry that the structure's symmetry forbids. Where it makes a site's atoms differ, the largest is given. An NQR line leaves out the hyperfine field of that order, which would split it.", "The remaining notes are on the crystal's structure and ground state.", "r²SCAN puts the magnetic metals Cr, Fe and Co too low in energy beside many of their compounds, so one that has been made can seem unstable, most of all where that element is among its competing phases.", "r²SCAN can give a metal moments that are too large, or that the real one lacks, and can choose the wrong order."], "caution": "Some of these results are doubtful; see the notes after them.", "values": {"sites": {"Fe1": {"Vzz_1e21_V_per_m2": 0.04, "asymmetry": 0.0}, "Fe2": {"Vzz_1e21_V_per_m2": 0.51, "asymmetry": 0.0}, "Ni1": {"Vzz_1e21_V_per_m2": 0.93, "asymmetry": 0.0, "isotope": "61Ni", "quadrupole_coupling_size_MHz": 3.63, "highest_NQR_line_MHz": 1.81}, "Ni2": {"Vzz_1e21_V_per_m2": -3.37, "asymmetry": 0.0, "isotope": "61Ni", "quadrupole_coupling_size_MHz": 13.2, "highest_NQR_line_MHz": 6.59}, "Ni3": {"Vzz_1e21_V_per_m2": 0.58, "asymmetry": 0.0, "isotope": "61Ni", "quadrupole_coupling_size_MHz": 2.27, "highest_NQR_line_MHz": 1.14}, "Ni4": {"Vzz_1e21_V_per_m2": 0.86, "asymmetry": 0.12, "isotope": "61Ni", "quadrupole_coupling_size_MHz": 3.35, "highest_NQR_line_MHz": 1.68}, "Ni5": {"Vzz_1e21_V_per_m2": -1.62, "asymmetry": 0.35, "isotope": "61Ni", "quadrupole_coupling_size_MHz": 6.34, "highest_NQR_line_MHz": 3.24}, "Ge": {"Vzz_1e21_V_per_m2": 0.62, "asymmetry": 0.0, "Vzz_axis": "along c", "isotope": "73Ge", "quadrupole_coupling_size_MHz": 2.92, "highest_NQR_line_MHz": 0.487}}}, "structure": {"cell": {"a": 3.52, "c": 14.085}, "sites": [["Fe", "1a", 0, 0, 0], ["Fe", "2g", 0, 0, 0.2488], ["Ni", "1c", 0.5, 0.5, 0], ["Ni", "1d", 0.5, 0.5, 0.5], ["Ni", "2h", 0.5, 0.5, 0.2493], ["Ni", "4i", 0, 0.5, 0.1244], ["Ni", "4i", 0, 0.5, 0.3727], ["Ge", "1b", 0, 0, 0.5]], "relaxed_in": "r²SCAN", "starting_structure": "a calculated one from the Alexandria database"}, "ground_state": {"method": "r²SCAN", "program": "our DFT code", "energy_above_hull_meV_per_atom": 8, "magnetic_order": "ferromagnetic", "kind_of_order_is_decided_in_this_method": false}, "notes_on_the_results": {"notes": ["By Löwdin's projections, Ge's p orbital along the axis of Vzz holds 1.10 electrons, and the two across it 1.07 each on average. These counts move charge from anions to cations, so they compare only between sites with like neighbours, and to about 0.03 electron. In our tests an imbalance of under 0.2 electron followed the gradient poorly.", "The gradient at Ni1, Ni2, Ni3, Ni4 and Ni5 is less sure than the known error says. In our repeats of gradients over 0.3 × 10²¹ V/m² that passed our other checks, our DFT code's and VASP's sizes differed by over a quarter at 17 of 48 sites of Ni and 12 of 44 of Ir, against 4% of all others.", "At Fe1, Fe2, Ni1, Ni2, Ni3, Ni4 and Ni5, a coarser mesh of k-points may change the gradient by up to a quarter, or by 0.04 × 10²¹ V/m² where it is small.", "The remaining notes are on the crystal's structure and ground state.", "The magnetic order is undecided, since the lowest states are too close to rank with confidence."]}, "run_times": {"this_property": ["Our DFT code, r²SCAN single point with electric field gradients, 2 runs (16 atoms, spin-polarised): 70 s (1,014 k-points) and 70 s (512 k-points) on 16 vCPUs (AMD EPYC).", "Our DFT code, r²SCAN single point (16 atoms, 1,568 k-points, spin-polarised): 3.7 min on 16 vCPUs (Intel Xeon).", "Together these used 97 vCPU-minutes."]}}